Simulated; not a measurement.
{"formula": "Ba3Au2In7", "space_group": "R-3m", "property": "orbital make-up of the electronic states", "method": {"name": "r²SCAN, with Löwdin's projections of the states", "program": "our DFT code", "known_error": "In our tests on 61 crystals, our DFT code and VASP agreed within 0.05 eV on a centre and 1 point on a share nine times in ten, but another choice of orbitals often changes a share by 10 to 60% of itself, and typically moves a centre by 0.1 eV, or by 0.3 for an early metal's d and 0.7 for a metal's p."}, "notes": ["Our DFT code projects the states on free atoms' orbitals, made orthogonal by Löwdin's method, and our own script averages over energy, so counts and shares are approximate.", "A shell's centre is the mean energy of the middle 80% of its filled states, over all its element's atoms, and its marks are the means around their 10% and 90% points. Its count includes its share of the bonds, so a formally empty shell has one too.", "Energies are from the Fermi level, and states are counted down to −12 eV, or −17 for Ba 5p, In 5s and In 5p. A shell may have gaps between its marks, so its centre is a mean and needn't be a level. Weight in a distant band can pull a mark far out, and the centre too.", "Densities of states are of both spins, and are converged to about 5%, except beside narrow peaks and in dips. Those at the Fermi level are averaged over about 0.1 eV, so beside a steep edge they take in its tail.", "The rest of the states lies in shells that aren't named, such as most elements' outer s, or in no orbital, as between the atoms. Most metals' empty p shells aren't projected on, so their neighbours' counts and shares take in part of that weight.", "The empty d shell of Ba is projected on for the shares, and not for the counts.", "The d shell of Ba is wide enough to take in part of the neighbours' states, so its weight at the Fermi level can be too high.", "These states are calculated without spin–orbit coupling, which would split Au 5d, Ba 5p and In 5p."], "structure": {"cell": {"a": 6.367, "c": 29.138}, "sites": [["Ba", "3a", 0, 0, 0], ["Ba", "6c", 0, 0, 0.1428], ["Au", "6c", 0, 0, 0.3366], ["In", "3b", 0, 0, 0.5], ["In", "18h", 0.1624, 0.8376, 0.2569]], "relaxed_in": "r²SCAN", "starting_structure": "a calculated one from the Alexandria database"}, "values": {"filled_shells": {"Ba 5p": {"electrons_per_atom": 6.0, "centre_eV": -13.99, "lower_mark_eV": -14.3, "upper_mark_eV": -13.6}, "Au 5d": {"electrons_per_atom": 9.7, "centre_eV": -4.66, "lower_mark_eV": -5.7, "upper_mark_eV": -3.7}, "In 5s": {"electrons_per_atom": 1.3, "centre_eV": -5.24, "lower_mark_eV": -8.0, "upper_mark_eV": -1.8}, "In 5p": {"electrons_per_atom": 2.4, "centre_eV": -2.59, "lower_mark_eV": -7.5, "upper_mark_eV": -0.4}}, "states_at_the_fermi_level_per_eV_per_atom": 0.5, "mean_states_per_eV_per_atom_in_ranges_from_the_fermi_level": {"−1.5 to 0 eV": 0.55, "−0.3 to 0 eV": 0.51, "0 to 0.3 eV": 0.42, "0 to 1.5 eV": 0.4}, "shares_at_the_fermi_level_percent": {"In 5p": 54, "Ba 5d": 29, "In 5s": 7, "Au 5d": 3, "the rest": 7}, "states_at_the_fermi_level_per_eV_per_atom_of_its_element": {"Ba 5d": 0.58, "Au 5d": 0.088, "In 5s": 0.063, "In 5p": 0.46}}, "ground_state": {"method": "r²SCAN", "program": "our DFT code", "energy_above_hull_meV_per_atom": 80, "magnetic_order": "none"}, "notes_on_the_results": {"notes": ["Within 1.5 eV of the Fermi level the density of states, per eV and atom and averaged over about 0.1 eV, is highest (0.68) at −1.20 eV. It stays above half of that from −1.43 to +0.68 eV. Within 1.5 eV of the Fermi level it is lowest (0.27) at the lower end of that range."]}, "run_times": {"this_property": ["Our DFT code, r²SCAN single point with density of states, 2 runs (12 atoms, 7×7×7 k-mesh, 12×12×12 k-mesh for the density of states): 39 to 43 s each on 16 vCPUs (AMD EPYC).", "Of these, the runs added for the analysis of the shells (methods run: r²SCAN) used 11 vCPU-minutes.", "Of these, the runs added for the analysis of the Fermi level (methods run: r²SCAN) used 10 vCPU-minutes.", "A calculation may also rest on runs that weren't added for it."]}}